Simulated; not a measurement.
{"formula": "ScWTcOs", "space_group": "F-43m", "property": "optical response and colour of a metal", "method": {"name": "r²SCAN", "program": "dft", "known_error": "In our tests on 21 metals, its reflectance near 633 nm missed the measured one by 4 percentage points in the median, but by 19 to 28 in copper, TiN and AuAl₂, and in an earlier test by 38 in VN."}, "notes": ["The spectrum is that of independent particles, without local fields or spin–orbit coupling. The free electrons' damping isn't calculated, but taken as 0.1 eV. The transitions between bands are smeared by 0.1 eV, and their lifetimes, which would smooth peaks and dips, are left out.", "A reflectance is a flat surface's at normal incidence, and the colour is that of its mirror reflection in daylight. They and ε are means over polarisations. The film is free-standing and has that mean ε, and the sunlight is AM1.5G. The sphere is far smaller than the wavelength, and a value for a range is a mean over photon energy.", "The lowest plasmon is taken as the first energy at which ε₁ rises through zero with an ε₂ under 2, or under 5 if that zero is sharp. The strongest peak of energy loss can lie far higher. Over 8 eV ε₁ often grazes zero, so the plasmon can be many eV wide, and another zero could have counted. Its energy hasn't been tested against measurement."], "values": {"unscreened_plasma_energy_of_free_electrons_eV": 3.26, "lowest_plasmon_eV": 15.87, "interband_onset_eV": null, "reflectance_percent": {"450 nm": 65, "550 nm": 61, "633 nm": 58, "650 nm": 58}, "permittivity_at_633_nm": {"ε1": 29, "ε2": 35}, "interband_ε2": {"0.5 eV": 27, "0.75 eV": 41, "1 eV": 38, "1.25 eV": 20, "1.5 eV": 19, "2 eV": 35, "3 eV": 32, "5 eV": 13}, "colour_CIELAB": {"L*": 82, "a*": -1, "b*": -3, "C*": 3}, "sunlight_absorbed_by_an_opaque_piece_percent": 42, "daylight_through_a_10_nm_film_percent": 9, "absorption_of_a_small_sphere_in_water_um2_per_um3": {"400 to 700 nm": 5.7, "700 to 1350 nm": 2.9}, "mean_interband_ε2_from_800_to_2500_nm": 30}, "structure": {"cell": {"a": 6.289}, "sites": [["Sc", "4a", 0, 0, 0], ["W", "4b", 0.5, 0.5, 0.5], ["Tc", "4c", 0.25, 0.25, 0.25], ["Os", "4d", 0.75, 0.75, 0.75]], "relaxed_in": "r²SCAN", "starting_structure": "a calculated one from the Open Quantum Materials Database"}, "ground_state": {"method": "r²SCAN", "program": "dft", "energy_above_hull_meV_per_atom": 0, "magnetic_order": "none"}, "notes_on_the_results": {"notes": ["The mean ε₁ first rises through zero at 0.43 eV, but with an ε₂ of 38 that is too damped to count as a plasmon. The lowest zero that is sharp, or has little loss, is the plasmon at 15.87 eV.", "Up to 8 eV, the mean ε₂ of the transitions between bands has local peaks of 43 at 0.8 eV and 44 at 2.6 eV. It is already over 1 at 0.3 eV, the lowest energy that is looked at, so no onset is given. A clear window, in which it stays under 1 just above the plasmon, is looked for only where the plasmon lies under 5 eV.", "Between 0.5 and 5 eV, a small sphere of it in water absorbs with its most prominent peak at 1.19 eV, where its cross-section for each volume is 3.7 μm² per μm³ and ε is 13 + 23i. By 5 eV that cross-section has risen further, to 41. The sphere's plasmon needs ε₁ near −3.5 and a small ε₂."]}, "run_times": {"this_property": ["r²SCAN single point with independent-particle optics (4 atoms, 1,024 k-points, 69 bands, k·p interpolation between the k-points): 15 s on 4 vCPUs (AMD EPYC)."]}}